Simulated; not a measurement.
{"formula": "YbBO2(OH)", "space_group": "P2_1/c", "property": "Bader charges", "method": {"name": "r²SCAN, with Bader's analysis of the density", "program": "our DFT code", "known_error": "In our tests on over 100 crystals, our DFT code's and VASP's mean charges of an element differed by 0.01 e in the median, and by about 0.3 e at most, in perchlorates, where our DFT code's match a calculation with all the electrons."}, "notes": ["Sites are numbered by element in the order of the structure's list, and are given only where an element's atoms differ by 0.05 e or more.", "A Bader charge is not an oxidation state: in a salt it's usually smaller, and in an alloy it also counts how the atoms share the space.", "Our own script averages the atoms' charges, and gives any maximum of the density on a bond between two like atoms of a non-metal or metalloid to those atoms.", "Electrons between the atoms, as in an electride, count as an atom's unless the density has a maximum there.", "The values leave out spin–orbit coupling.", "The remaining notes are on the crystal's structure and ground state.", "r²SCAN binds trivalent Yb too weakly, by about 0.6 eV for each Yb atom beyond its usual error, and divalent YbCl₂ by 0.4, in our tests against measurement."], "caution": "The crystal's structure or ground state is in some doubt; see the notes after the results.", "structure": {"cell": {"a": 3.614, "b": 9.614, "c": 7.916, "beta": 110.78}, "sites": [["Yb", "4e", 0.0738, 0.0095, 0.2813], ["H", "4e", 0.2002, 0.7362, 0.6384], ["B", "4e", 0.2939, 0.2398, 0.082], ["O", "4e", -0.0045, 0.1678, 0.9433], ["O", "4e", 0.3136, 0.1188, 0.5764], ["O", "4e", 0.4682, 0.6586, 0.2818]], "relaxed_in": "r²SCAN", "starting_structure": "a guess, made by putting other elements into another crystal's structure, and relaxing or resizing it with learned potentials"}, "values": {"mean_charges_e": {"Yb": 1.67, "H": 0.63, "B": 2.4, "O": -1.57}, "charges_of_unlike_sites_e": {"O1": -1.51, "O2": -1.61, "O3": -1.58}, "mean_basin_volumes_Å3": {"Yb": 15.2, "H": 1.3, "B": 1.6, "O": 15.4}}, "ground_state": {"method": "r²SCAN", "program": "our DFT code", "energy_above_hull_meV_per_atom": 134, "magnetic_order": "none"}, "notes_on_the_results": {"notes": ["The remaining notes are on the crystal's structure and ground state.", "r²SCAN puts ytterbium's filled 4f states too high, which often closes a gap. In that functional the crystal's electrons nearly fill whole bands, so the real one may well be a semiconductor.", "Spin–orbit coupling takes the ground state's density of states at the Fermi level from 0.10 to 0.68 per eV per atom. So large a change may come from a sharp peak, and is then unreliable."]}, "run_times": {"this_property": ["Our DFT code, r²SCAN single point with Bader charges (24 atoms, 384 k-points): 18 s on 16 vCPUs (AMD EPYC)."]}}